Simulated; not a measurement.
{"formula": "LuNi2B2C", "space_group": "I4/mmm", "property": "the elastic constants, and the bulk, shear and Young's moduli", "method": {"name": "small strains, starting from the crystal as relaxed in vdW-DF2", "program": "VASP 6.6.1", "run_in": "vdW-DF2", "as_run": ["VASP strained the relaxed crystal, in vdW-DF2."], "in_general": "The cell is strained slightly along each independent direction, its atoms are relaxed, and the elastic constants are read from the stresses, in the ground state's own method and magnetic order. The moduli are Hill's means for a dense polycrystal at 0 K. They say how a perfect crystal gives at first, and nothing of when it yields or breaks. Our DFT code, VASP or ABINIT gives the forces and stresses, and our own scripts fit the constants to them. Outside our DFT code they also relax the atoms, and they correct VASP's stress for its cutoff."}, "notes": ["VASP strained the relaxed crystal, in vdW-DF2."], "values": {"bulk_modulus_in_GPa": 162, "shear_modulus_in_GPa": 65, "Young's_modulus_in_GPa": 172}, "structure": {"cell": {"a": 3.551, "c": 10.676}, "sites": [["Lu", "2a", 0, 0, 0], ["Ni", "4d", 0, 0.5, 0.25], ["B", "4e", 0, 0, 0.3612], ["C", "2b", 0, 0, 0.5]], "relaxed_in": "vdW-DF2", "starting_structure": "a calculated one from the Materials Project"}, "notes_on_the_results": {"notes": ["Elastic constants in GPa (atoms relaxed under strains of about 2%, x along a and y in the plane of a and b): C₁₁ = 241, C₁₂ = 132, C₁₃ = 110, C₃₃ = 272, C₄₄ = 48.2, C₆₆ = 112.", "A polycrystal, by Hill's mean: bulk modulus 162 GPa, shear modulus 65.0 GPa, Young's modulus 172 GPa, Poisson's ratio 0.32."]}, "run_times": {"this_calculation": ["The learned potential PET-OMat, finite-difference Hessian to precondition DFT's relaxation, 4 runs (6 atoms): 4 to 5 s each on 4 vCPUs (AMD EPYC), summing to 18 s.", "VASP, vdW-DF2 relaxation in a fixed cell for the elastic constants, 4 runs (6 atoms, 19×19×19 k-mesh): from 19 min to 75 min (both of those: 3 steps) on 16 vCPUs, summing to 3.2 h.", "Together these used 51 vCPU-hours."]}}